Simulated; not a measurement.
{"formula": "SrY2O4", "space_group": "Cmcm", "property": "point defect", "of": {"defect": "N on O's site", "site": ["O", "4a", 0, 0, 0]}, "method": {"name": "r²SCAN supercell at one k-point, searched from several starting structures in PBEsol, relaxed in VASP, given its energies by single points in our DFT code, corrected for its size, and set against HSE06's band edges", "program": "VASP 6.6.1 for the supercells' structures, with our DFT code for their energies, our DFT code for the band edges and the permittivity, and pydefect 0.10.1 for the correction", "known_error": "Twenty-four acceptors' levels were 0.26 eV from measured ones on average, and mostly too deep; formation energies were 0.5 eV off for Schottky and Frenkel pairs, nearly all in halides, and a like calculation of neutral oxygen vacancies was 0.8 eV off. All those tests but the oxygen vacancies' had VASP's energies for the supercells, and not our DFT code's. The cells weren't relaxed again in our DFT code, which would usually change the energies only slightly. A capture's relaxation and emission peak are more sensitive to that."}, "notes": ["Each charge's spin was chosen at a k-point that splits degenerate levels, and in PBEsol unless another came close there, so a higher one may be the true one. Only the nearest neighbours are listed, so longer bonds may be left out. HSE06 often makes so wide a gap too narrow, by a few tenths of an eV or, in the widest, by over 2 eV, so levels may lie further from one edge or both than is given, and one just inside the true gap may be missed. The edges' error also passes into the formation energies of charged states, and of those with a shallow or localised carrier.", "The remaining notes are on the crystal's structure and ground state.", "The gap in r²SCAN is typically 20 to 30% too narrow, by our tests."], "structure": {"cell": {"a": 3.363, "b": 11.15, "c": 11.096}, "sites": [["Sr", "4c", 0, 0.1128, 0.25], ["Y", "8f", 0, 0.3669, 0.0727], ["O", "4a", 0, 0, 0], ["O", "4c", 0, 0.4545, 0.25], ["O", "8f", 0, 0.2645, 0.6087]], "relaxed_in": "r²SCAN", "starting_structure": "a calculated one from the Alexandria database"}, "values": {"host_band_gap_eV": 4.7, "stable_charges": [1, 0, -1], "transition_levels": [{"charges": "+1/0", "above_valence_band_eV": null, "below_conduction_band_eV": null}, {"charges": "0/-1", "above_valence_band_eV": 2.08, "below_conduction_band_eV": 2.62}], "formation_energy_with_fermi_level_at_valence_band_top_eV": {"+1": null, "0": 1.9, "-1": 3.98}, "formation_energy_with_fermi_level_in_mid_gap_eV": 1.63, "growth_for_these_energies": {"favours_the_defect": "most", "chemical_potentials_from_elements_at_0_K_eV": {"N": -1.03, "O": -4.53}, "in_equilibrium_with": ["the phases into which the crystal would decompose, in its place", "N₂ gas at 1000 K and 1 bar", "solid Y₂O₃ from the Materials Project", "solid YN from the Materials Project"]}, "unpaired_electrons": {"+1": null, "0": 1, "-1": 0}, "capture_of_a_carrier": {"charge_before": 0, "captures": "electron", "zero_phonon_line_eV": 2.62, "relaxation_energy_eV": null, "mean_phonon_energy_meV": null, "huang_rhys_factor": null, "classical_barrier_to_nonradiative_capture_eV": null, "emission_peak_if_radiative_eV": null, "emission_width_at_300_K_eV": null}}, "ground_state": {"method": "r²SCAN", "program": "our DFT code", "energy_above_hull_meV_per_atom": 32, "magnetic_order": "none"}, "notes_on_the_results": {"notes": ["Charges from +1 to −1 were calculated, in a supercell of 70 atoms whose images lie 10.1 Å apart. There, at one mean-value k-point, away from Γ, VASP relaxed eleven defect structures with PBEsol, and then, with r²SCAN, the best at each charge that the defect held. A relaxation stops, often at its first step in the second functional, once it is predicted to gain under 4 meV more in the first or 8 meV in the second, and that gain is counted. One that runs out of steps may have up to 50 meV left. The size correction (after Kumagai and Oba) uses a static permittivity of 16.2 to 19.2 by axis. Of three sites it is on the one that is lowest at a charge of −1, by 0.51 and 0.93 eV in PBEsol. Its other charges were started only there, and on another site its levels may differ.", "Aligned by the mean electrostatic potential, HSE06's valence-band top lies 0.76 eV below r²SCAN's, and its conduction-band bottom 0.26 eV above r²SCAN's, whose gap is 3.68 eV with the supercell's settings. Unless it is said below, a deep level stays put while those edges move, so its depth changes by that edge's shift.", "The formation energies and levels are from single points in our DFT code with r²SCAN, at the same k-point, on the structures that VASP relaxed: the perfect cell's and the defect's at charges of +1, 0 and −1. The elements' energies are our DFT code's too, as the chemical potentials are. The structures, the spins, the orbitals that decide which states count and the relaxation that follows a capture are VASP's. So are r²SCAN's own gap and band edges above.", "At a charge of −1, it has 4 Y at 2.34 Å, where O had 4 Y at 2.38 Å. At a charge of 0, with one unpaired electron and 74% of the atoms' spin on one N, it has 4 Y at 2.41 Å, where O had 4 Y at 2.38 Å. At a charge of +1, with two unpaired electrons and 72% of the atoms' spin on one N, it has 4 Y at 2.51 Å, where O had 4 Y at 2.38 Å.", "These energies put the crystal 22 meV per atom above its competing phases of other formulas, which is within the functional's error, so it is taken as level with them, which narrows the chemical potentials' range or fixes them.", "At a charge of 0 the defect can capture an electron from the conduction-band bottom, which frees 2.62 eV. The energy that the atoms then give to phonons is too sensitive to the small forces that were left on the initial structure, so it isn't given, and nor is what follows from it. Any error in HSE06's gap passes into these energies.", "N₂ and O₂ are taken as no richer than at 1000 K and 1 bar, and all else is at 0 K. With the Fermi level less than 0.72 eV below the conduction-band bottom its energy is below zero, so it would form until it had pushed the Fermi level back.", "With two or more holes, this defect may have a lower structure than the search found, since the atoms around it can then bond or move in more ways than were tried. So the values that this is likeliest to change aren't given, and the others are for the structures that were found.", "The remaining notes are on the crystal's structure and ground state.", "The crystal lies 32 meV per atom above another structure of this formula, a measured one (COD 2002282) in space group Pnma."]}, "run_times": {"this_property": ["Our DFT code, r²SCAN single point (14 atoms, 48 k-points): 9 s on 4 vCPUs (AMD EPYC).", "Our DFT code, HSE06 single point with band energies (14 atoms, 24 k-points, bands at 1 k-point): 30 s on 16 vCPUs (AMD EPYC).", "Our DFT code, r²SCAN single point with band energies (14 atoms, 96 k-points, bands at 4 k-points): 13 s on 4 vCPUs (AMD EPYC).", "Our DFT code, r²SCAN DFPT Γ-point phonons, permittivity and Born charges with their ground state (14 atoms, 48 k-points, further k-points of its own for the field's response): 28 s on 16 vCPUs (AMD EPYC).", "pydefect, finite-size charge corrections, 13 runs: 2 to 3 s each on 4 vCPUs, summing to 34 s.", "Our DFT code, r²SCAN single point, 4 runs (70 atoms, 1 k-point): from 18 s to 39 s (spin-polarised, charged cell) on 4 vCPUs (Intel Xeon), summing to 1.9 min.", "Its runs, timed or not, include those on the perfect crystal, and any on an element, but not those behind its hull of competing phases."]}}